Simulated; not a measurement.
{"formula": "GdVB4", "space_group": "Pbam", "property": "electric field gradients and quadrupole couplings", "method": {"name": "r²SCAN", "program": "dft", "known_error": "In our tests on 74 crystals, none a known magnet or with a U, 83 quadrupole couplings lay typically 10% from the measured ones, but small ones can be far off, and in four salts with nearly degenerate d orbitals Fe's Mössbauer splittings were mostly 1.6 to 3 times too large."}, "notes": ["The gradients are for atoms at rest. Vzz is the tensor's principal value of largest size. A coupling is the size of eQVzz/h, for the isotope's tabulated quadrupole moment Q (Stone, IAEA, INDC(NDS)-0833, 2021). A site's number counts its element's sites in the structure's order.", "Spin–orbit coupling is left out, which can move the gradients at and beside Gd. In our tests it moved some heavy elements' by next to nothing, and Bi's in Bi₂Se₃ by over half.", "The gradient at Gd is less sure than the known error says: in our tests on three metals, Gd's was 0.4 to 1.6 times the measured one.", "The gradients are those of the magnetic state, whose order, uneven filling of the orbitals or slight distortion can give a site a gradient or an asymmetry that the structure's symmetry forbids. Where it makes a site's atoms differ, the largest is given. An NQR line leaves out the hyperfine field of that order, which would split it.", "The remaining notes are on the crystal's structure and ground state.", "r²SCAN can choose the wrong magnetic order in a metal."], "caution": "Some of these results are doubtful; see the notes after them.", "structure": {"cell": {"a": 6.027, "b": 11.67, "c": 3.466}, "sites": [["Gd", "4g", 0.1235, 0.1515, 0], ["V", "4g", 0.1259, 0.4177, 0], ["B", "4h", 0.0236, 0.6911, 0.5], ["B", "4h", 0.114, 0.5469, 0.5], ["B", "4h", 0.1374, 0.9673, 0.5], ["B", "4h", 0.2162, 0.8149, 0.5]], "relaxed_in": "r²SCAN", "starting_structure": "a calculated one from the Materials Project"}, "values": {"sites": {"Gd": {"Vzz_1e21_V_per_m2": -6.35, "asymmetry": 0.93, "isotope": "155Gd", "quadrupole_coupling_size_MHz": 195, "highest_NQR_line_MHz": 111}, "V": {"Vzz_1e21_V_per_m2": 5.33, "asymmetry": 0.89, "isotope": "51V", "quadrupole_coupling_size_MHz": 6.7, "highest_NQR_line_MHz": 1.31}, "B1": {"Vzz_1e21_V_per_m2": -0.41, "asymmetry": 0.26, "Vzz_axis": "at 32° to its shortest bond (to B)", "isotope": "11B", "quadrupole_coupling_size_MHz": 0.404, "highest_NQR_line_MHz": 0.204}, "B2": {"Vzz_1e21_V_per_m2": -0.35, "asymmetry": 0.24, "Vzz_axis": "at 86° to its shortest bond (to B)", "isotope": "11B", "quadrupole_coupling_size_MHz": 0.345, "highest_NQR_line_MHz": 0.174}, "B3": {"Vzz_1e21_V_per_m2": -0.38, "asymmetry": 0.39, "Vzz_axis": "at 40° to its shortest bond (to B)", "isotope": "11B", "quadrupole_coupling_size_MHz": 0.373, "highest_NQR_line_MHz": 0.191}, "B4": {"Vzz_1e21_V_per_m2": -0.34, "asymmetry": 0.91, "Vzz_axis": "towards a neighbouring B", "isotope": "11B", "quadrupole_coupling_size_MHz": 0.329, "highest_NQR_line_MHz": 0.186}}}, "ground_state": {"method": "r²SCAN", "program": "dft", "energy_above_hull_meV_per_atom": 7, "magnetic_order": "ferromagnetic", "kind_of_order_is_decided_in_this_method": false}, "notes_on_the_results": {"notes": ["By Löwdin's projections, B1's p orbital along the axis of Vzz holds 0.87 electrons, and the two across it 0.85 each on average; B2's p orbital along the axis of Vzz holds 0.88 electrons, and the two across it 0.88 each on average; B3's p orbital along the axis of Vzz holds 0.86 electrons, and the two across it 0.86 each on average. These counts move charge from anions to cations, so they compare only between sites with like neighbours, and to about 0.03 electron. In our tests an imbalance of under 0.2 electron followed the gradient poorly.", "At Gd and V, a coarser mesh of k-points may change the gradient by up to a quarter, or by 0.04 × 10²¹ V/m² where it is small.", "Where the asymmetry is near 1, Vzz's sign and axis say little.", "The remaining notes are on the crystal's structure and ground state.", "The magnetic order is undecided, since the lowest states are too close to rank with confidence."]}, "run_times": {"this_property": ["r²SCAN single point with electric field gradients, 2 runs (24 atoms, spin-polarised): 56 s (360 k-points) and 1.8 min (810 k-points) on 16 vCPUs (AMD EPYC).", "r²SCAN single point (24 atoms, 384 k-points, spin-polarised): 81 s on 16 vCPUs (AMD EPYC).", "Together these used 65 vCPU-minutes."]}}